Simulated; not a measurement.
{"formula": "La2Ir5B2", "space_group": "R-3m", "property": "electric field gradients and quadrupole couplings", "method": {"name": "r²SCAN", "program": "dft", "known_error": "These runs use's own PAW data, which differ from the ground state's."}, "notes": ["The gradients are for atoms at rest. Vzz is the tensor's principal value of largest size. A coupling is the size of eQVzz/h, for the isotope's tabulated quadrupole moment Q (Stone, IAEA, INDC(NDS)-0833, 2021). A site's number counts its element's sites in the structure's order.", "Spin–orbit coupling is left out, which can move the gradients at and beside Ir. In our tests it moved some heavy elements' by next to nothing, and Bi's in Bi₂Se₃ by over half."], "caution": "Some of these results are doubtful; see the notes after them.", "values": {"sites": {"La1": {"Vzz_1e21_V_per_m2": -0.11, "asymmetry": 0.0, "isotope": "139La", "quadrupole_coupling_size_MHz": 0.567, "highest_NQR_line_MHz": 0.121}, "La2": {"Vzz_1e21_V_per_m2": 30.1, "asymmetry": 0.0, "isotope": "139La", "quadrupole_coupling_size_MHz": 150, "highest_NQR_line_MHz": 32.1}, "Ir1": {"Vzz_1e21_V_per_m2": -25.4, "asymmetry": 0.0, "Vzz_axis": "along c", "isotope": "191Ir", "quadrupole_coupling_size_MHz": 500, "highest_NQR_line_MHz": 250}, "Ir2": {"Vzz_1e21_V_per_m2": -10.5, "asymmetry": 0.16, "Vzz_axis": "at 38° to its shortest bond (to B)", "isotope": "191Ir", "quadrupole_coupling_size_MHz": 207, "highest_NQR_line_MHz": 104}, "Ir3": {"Vzz_1e21_V_per_m2": -17.6, "asymmetry": 0.92, "Vzz_axis": "at 57° to its shortest bond (to B)", "isotope": "191Ir", "quadrupole_coupling_size_MHz": 348, "highest_NQR_line_MHz": 197}, "B1": {"Vzz_1e21_V_per_m2": -0.2, "asymmetry": 0.0, "isotope": "11B", "quadrupole_coupling_size_MHz": 0.194, "highest_NQR_line_MHz": 0.097}, "B2": {"Vzz_1e21_V_per_m2": -0.01}}}, "structure": {"cell": {"a": 5.547, "c": 31.901}, "sites": [["La", "6c", 0, 0, 0.3485], ["La", "6c", 0, 0, 0.4501], ["Ir", "3a", 0, 0, 0], ["Ir", "9d", 0.5, 0, 0.5], ["Ir", "18h", 0.1628, 0.8372, 0.9278], ["B", "6c", 0, 0, 0.1185], ["B", "6c", 0, 0, 0.2164]], "relaxed_in": "r²SCAN", "starting_structure": "a guess, made by putting other elements into another crystal's structure, and relaxing or resizing it with learned potentials"}, "ground_state": {"method": "r²SCAN", "program": "dft", "energy_above_hull_meV_per_atom": 0, "magnetic_order": "none"}, "notes_on_the_results": {"notes": ["By Löwdin's projections in the DFT code, Ir1's d orbitals hold 7.95 electrons, and dxy + dx²−y² − (dxz + dyz)/2 − dz² is +0.15, with z along the axis of Vzz; Ir2's d orbitals hold 7.87 electrons, and dxy + dx²−y² − (dxz + dyz)/2 − dz² is +0.25, with z along the axis of Vzz; Ir3's d orbitals hold 7.92 electrons, and dxy + dx²−y² − (dxz + dyz)/2 − dz² is +0.27, with z along the axis of Vzz. These counts move charge from anions to cations, so they compare only between sites with like neighbours, and to about 0.03 electron. A positive imbalance makes Vzz more positive, but uneven p orbitals, which aren't counted, often outweigh it.", "The gradient at Ir1, Ir2 and Ir3 is less sure than the known error says.", "At La1, La2, B1 and B2, a coarser mesh of k-points may change the gradient by up to a quarter, or by 0.04 × 10²¹ V/m² where it is small.", "At B2 the asymmetry comes out as 0.00, and 11B's coupling and highest NQR line as 0.0087 and 0.0043 MHz. Only Vzz is given as a value, and it shows only that the gradient is near zero, since in a metal so small a one may be mostly the k-mesh's noise.", "Where the asymmetry is near 1, Vzz's sign and axis say little."]}, "run_times": {"this_property": ["r²SCAN single point with electric field gradients (18 atoms, 722 k-points): 92 s on 4 vCPUs (Intel Xeon).", "r²SCAN single point with electric field gradients on a coarser k-mesh as a check (18 atoms, 392 k-points): 51 s on 4 vCPUs (Intel Xeon).", "r²SCAN single point (18 atoms, 392 k-points): 17 s on 16 vCPUs (AMD EPYC).", "Together these used 14 vCPU-minutes."]}}